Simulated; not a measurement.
{"formula": "BaPd(SeO3)2", "space_group": "C2/c", "property": "spin–orbit splittings at the band edges", "method": {"name": "r²SCAN with spin–orbit coupling", "program": "dft", "known_error": "In our tests on 11 semiconductors with no atom heavier than tellurium, r²SCAN's split-off energies were typically 5% under the measured ones (in Carrier and Wei, arXiv:cond-mat/0403409), while its gaps are usually too narrow, and its spin splittings have had only one test against measurement (Sakano et al., arXiv:1205.3005)."}, "notes": ["The bands, and so the gap, were made self-consistent with spin–orbit coupling, with no atom moved.", "The crystal has an inversion, which with time reversal keeps every level twofold, so no band's spins are split.", "Coordinates of k are in the reciprocal axes of the conventional cell.", "The remaining notes are on the crystal's structure and ground state.", "In our tests on compounds of Rh, Ir, Pd, Pt or Au with oxygen or a halogen, the gap in r²SCAN was typically 30 to 50% narrower than HSE06's, which may itself be too wide."], "structure": {"cell": {"a": 8.336, "b": 5.212, "c": 15.931, "beta": 91.34}, "sites": [["Ba", "4e", 0, 0.0342, 0.25], ["Pd", "4a", 0, 0, 0], ["Se", "8f", 0.1372, 0.4904, 0.0913], ["O", "8f", 0.0426, 0.2169, 0.6023], ["O", "8f", 0.0319, 0.2949, 0.4191], ["O", "8f", 0.1876, 0.441, 0.1924]], "relaxed_in": "r²SCAN", "starting_structure": "a calculated one from the Materials Project"}, "values": {"r²SCAN_gap_without_the_coupling_eV": 1.94, "r²SCAN_gap_with_the_coupling_eV": 1.93, "valence_top_at": "Γ", "conduction_bottom_at": "zone-boundary point k = (0.5, 0.5, 0)", "valence_spin_splitting_meV": 0, "valence_spin_splitting_coefficient_α_eV_Å": 0, "conduction_spin_splitting_meV": 0, "conduction_spin_splitting_coefficient_α_eV_Å": 0}, "measured": ["Measured: band gap 2.15 eV (powder, diffuse reflectance absorption edge)."], "ground_state": {"method": "r²SCAN", "program": "dft", "energy_above_hull_meV_per_atom": 0, "magnetic_order": "none"}, "notes_on_the_results": {"notes": ["Without the coupling, neither edge is a threefold level that lies clear of the other bands, so no split-off energy is given."]}, "run_times": {"this_property": ["r²SCAN+SOC single point with band energies (20 atoms, 24 k-points, with a search for the band edges): 7.5 min on 16 vCPUs (AMD EPYC)."]}}